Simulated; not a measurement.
{"formula": "FeSi2O6", "space_group": "C2/c", "property": "band gap", "method": {"name": "HSE06, without phonons or spin–orbit coupling", "program": "dft", "known_error": "In our tests on 44 magnetic insulators of 3d metals, HSE06 missed the measured gap, mostly an edge of absorption, by 0.7 eV on average, and was usually too wide."}, "notes": ["Excitations within a partly filled d shell can absorb light far below this gap.", "Coordinates of k are in the reciprocal axes of the conventional cell.", "The remaining notes are on the crystal's structure and ground state.", "r²SCAN+U+rVV10 can choose the wrong magnetic order, or give one to a crystal that really has none."], "caution": "The crystal's structure or ground state is in some doubt; see the notes after the results.", "structure": {"cell": {"a": 5.144, "b": 9.06, "c": 18.385, "beta": 94.75}, "sites": [["Fe", "8f", 0.2329, 0.0783, 0.0001], ["Si", "8f", 0.1126, 0.4152, 0.6486], ["Si", "8f", 0.1275, 0.259, 0.148], ["O", "8f", 0.0586, 0.4319, 0.5596], ["O", "8f", 0.0688, 0.0508, 0.5563], ["O", "8f", 0.1474, 0.352, 0.8192], ["O", "8f", 0.15, 0.197, 0.3316], ["O", "8f", 0.1426, 0.2649, 0.0592], ["O", "8f", 0.1765, 0.4223, 0.1814]], "relaxed_in": "r²SCAN+U+rVV10 (U = 2.5 eV on Fe)", "starting_structure": "a calculated one from the Alexandria database"}, "values": {"band_gap_eV": 2.77, "gap_type": "indirect", "valence_top_at": "zone-boundary point k = (0, 0, 0.5)", "conduction_bottom_at": "zone-boundary point k = (0.5, 0.5, 0)", "least_direct_gap_eV": 2.89, "least_direct_gap_at": "zone-boundary point k = (0, 1, 0)", "sizes_of_the_largest_moments_within_atomic_spheres_μB": {"Fe": 3.34}}, "ground_state": {"method": "r²SCAN+U+rVV10", "program": "dft", "energy_above_hull_meV_per_atom": 95, "band_gap_eV": 1.57, "magnetic_order": "antiferromagnetic"}, "notes_on_the_results": {"notes": ["The remaining notes are on the crystal's structure and ground state.", "In rougher runs, whose k-points may differ, another magnetic order lies only 1.8 meV per Fe above the one that is given, and has a gap in r²SCAN+U+rVV10 that is about 0.3 eV narrower."]}, "run_times": {"this_property": ["HSE06 single point with band energies (36 atoms, 16 k-points, bands at 4 k-points, spin-polarised): 1.7 min on 16 vCPUs (AMD EPYC)."]}}